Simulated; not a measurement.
{"title": "H• breaking the Si–C back bond of (*CH₂)(*O)₂SiF, from the Si side, on α-cristobalite SiO₂(101) with 4.9 single silanols per nm²", "sort": "a radical's attack on a back bond", "process": "chemical etching, by neutral molecules or atoms in a vacuum, with no ions, light or solvent", "equation": "(*CH₂)(*O)₂SiF + H(g) → (*O)₂SiHF + *CH₂•", "notation": "A star marks an atom that is bound to the rest of the solid, a dot a dangling bond, and (g) one molecule or atom in the gas.", "surface": "α-cristobalite SiO₂(101) with 4.9 single silanols per nm². CH₂ took the place of one of the O atoms that bind the reacting atom to the solid. On the reacting Si atom, F took the place of OH.", "molecules": ["H, hydrogen atom"], "series": [{"series": "A radical breaks one of a surface atom's bonds (the etchant: H; the surface: α-cristobalite SiO₂(101) with 4.9 single silanols per nm²; the site: 1; the atom's end groups: F; the atom's bonds to the solid: 3; the atom that the radical attacks: the reacting one; the atom's replaced neighbours: 1 CH₂; the kind of bond: one to the solid)", "what_changes": "the bond", "here": "to *CH₂ (a back bond)"}, {"series": "A radical breaks one of a surface atom's bonds (the etchant: H; the surface: α-cristobalite SiO₂(101) with 4.9 single silanols per nm²; the site: 1; the bond: to *CH₂ (a back bond); the atom's end groups: F; the atom's bonds to the solid: 3; the atom's replaced neighbours: 1 CH₂)", "what_changes": "the atom that the radical attacks", "here": "the reacting one"}, {"series": "A radical breaks one of a surface atom's bonds (the etchant: H; the surface: α-cristobalite SiO₂(101) with 4.9 single silanols per nm²; the site: 1; the atom's end groups: F; the atom's bonds to the solid: 3; the atom that the radical attacks: the reacting one; the kind of bond: one to the solid)", "what_changes": "the atom's replaced neighbours, and where an atom has unlike bonds the one that breaks", "here": "1 CH₂, bond to *CH₂ (a back bond)"}], "method": {"slab": "The slab was cut from the bulk crystal, with two sheets of tetrahedra. Its lowest layers are held at the bulk's places, and their cut bonds are capped with H. Its top was annealed with the learned potential PET-MAD-S 1.6, and r²SCAN+rVV10 then chose among several forms. For this record DFT relaxed all but the 40 held atoms of the slab's 113 (Si₃₂CH₁₇O₆₂F), in a periodic cell of 12.86 by 12.86 Å at 99° (1.63 nm²) that is 22.5 Å high.", "dft": "Plane-wave PAW DFT, with a cutoff of 570 eV (around which the plane waves fade out), the Γ point alone, Gaussian smearing of 0.01 eV and a dipole correction. Each gas is one molecule in a box, at the same cutoff. Structures were converged on r²SCAN+rVV10's own forces, to 0.03 eV/Å unless a doubt says otherwise, by our optimiser, in which a learned potential only chooses the next point. Each energy is then a single point with a search for lower electronic states, magnetic ones included. The values in HSE06-D3(BJ), rev-vdW-DF2, RPBE and ωB97M-V are such single points on r²SCAN+rVV10's structures, and not those methods' own minima or saddles. RPBE has no dispersion term, so can put a state that dispersion binds, as it does a large adsorbed molecule, far too high.", "search": "Paths were searched with the potential PET-MAD (PET-MAD-S 1.6, learned from r²SCAN without spin), with D3(BJ) added. From 1 choice of reacting atoms it relaxed 128 poses with the bonds half made, tried to climb from 0 of them to saddles, and drove the bonds from 42 other starts, and found 0 paths. One of the lowest paths was then tried in DFT. Each saddle has a negative curvature in DFT, and was followed down on both sides. A lower path, or another reaction altogether, may exist. Any barrier between the gas and the path's start wasn't searched for in DFT. Beside those counts, a second search from 20 new starts, with another learned potential, offered DFT one further path. The path that is given came from it. Paths that begin after some other reaction were refused. The lowest product was also sought by a second search, from new starts. Products with no other broken bond were also sought from every side of the bond. In a further try DFT led the etchant to the bond along 5 open lines, which PET-MAD had helped to choose. On a line, one of the etchant's atoms was held near points 0.2 Å apart while the rest relaxed roughly, and was then let go. Saddles were sought freely from the humps of any line that ended as asked. Of 5 starts, none gave the step's new bonds with no other change, and none took the etchant to another atom or bond.", "clusters": "A value “on a cluster” is the slab's in ωB97M-V, plus the named method's less ωB97M-V's on CH8FO2Si2, which is cut from each structure around the reacting atoms, with H on its 5 cut bonds. A gas is its own cluster. Those runs are the DFT code's, all-electron and scalar-relativistic, with the functionals in x2c-TZVPPall with added diffuse functions, and with no counterpoise correction. CCSD(T) is on restricted Hartree–Fock orbitals, with a frozen core and frozen natural orbitals, in x2c-TZVPPall, and MP2 adds the step to x2c-QZVPPall with diffuse functions, without extrapolating. Whatever the cluster leaves out, such as most of a molecule's binding by dispersion, stays the hybrid's. As a test of the cut, the change from r²SCAN+rVV10 to ωB97M-V in the barrier differs by 0.04 eV between cluster and slab, or 5% of that value.", "zero_point_terms": "They are harmonic, from the vibrations of 9 atoms at and around the reacting bonds, with all the others held.", "warnings": "The optimiser's points go through the program's interface for dynamics, which can warn of a trajectory's energy whenever the search jumps to an unrelated structure. A real change of electronic state at a given structure shows against its single point, and is then listed as a doubt."}, "known_errors": ["For five abstractions of H from silanes and germane by H or Br atoms in the gas, whose measured activation energies are 0.03 to 0.22 eV, r²SCAN+rVV10 and HSE06-D3(BJ) gave no barrier, and CCSD(T) on r²SCAN+rVV10's paths was 67% too low, so all missed our mark. The highest step of one atom's removal didn't predict the measured activation energies of eight whole etches of Si and SiO₂, and missed our mark. Three of those, all by halogens or their atoms, had a stage for which no path to a stable product was found, and the other five were off by 0.8 eV on average (about 80%).", "In a random 44 steps with a whole barrier, a harder search from another seed moved that by a mean 0.04 eV (3%), and lowered no highest saddle by over 0.05 eV, but in two it found only a barrier 0.3 or 0.5 eV (5 or 48%) higher. Of eight with a partial or stray path, it lowered one by 1.05 eV (75% of those barriers' mean). Of 11 with no barrier, it gave a saddle in one. ", "Energies are electronic ones, extrapolated to no smearing, with no zero-point, thermal or entropy terms and no spin–orbit coupling. They hold for this slab and coverage, and the slab's size wasn't varied for this case.", "A radical's barrier depends on the side from which it comes, and even a harder search can miss the best side. "], "doubts": ["Semilocal DFT spreads an unpaired electron too widely, which usually lowers a radical's barriers, and can remove them."], "reacting_bonds": {"mechanism_searched": "The radical binds to the reacting Si atom, and the bond parts. An attack on the bond's other atom is another step.", "site_and_mechanism": "directly", "bonds_to_form": ["Si81–H114"], "bonds_to_break": ["Si81–C85"]}, "outcome": "One saddle was found on the path.", "values": [{"quantity": "barrier", "definition": "The energy of the saddle less that of the path's start. That minimum lies above the reactants apart in ωB97M-V, so there the rise from the gas is larger.", "eV": {"r²SCAN+rVV10": 0.78, "CCSD(T) on a cluster": 1.02, "HSE06-D3(BJ)": 0.93, "rev-vdW-DF2": 0.7, "RPBE": 0.84, "ωB97M-V": 0.94}, "agreement": "The slab's 4 methods with dispersion span 0.24 eV, or 31% of r²SCAN+rVV10's value.", "zero_point_term_to_add_eV": {"r²SCAN+rVV10": 0.13}}, {"quantity": "saddle's energy from the gas", "definition": "The energy of the saddle less that of the reactants apart. It's negative where the saddle lies below the gas's level.", "eV": {"r²SCAN+rVV10": 0.71, "CCSD(T) on a cluster": 1.02, "HSE06-D3(BJ)": 0.9, "rev-vdW-DF2": 0.64, "RPBE": 0.9, "ωB97M-V": 0.98}, "agreement": "The slab's 4 methods with dispersion agree on the sign, and span 0.34 eV, or 48% of r²SCAN+rVV10's value. RPBE, without dispersion, has the same sign as r²SCAN+rVV10.", "zero_point_term_to_add_eV": {"r²SCAN+rVV10": 0.15}}, {"quantity": "reverse barrier", "definition": "The energy of the saddle less that of the path's end.", "eV": {"r²SCAN+rVV10": 0.41, "CCSD(T) on a cluster": 0.61, "HSE06-D3(BJ)": 0.4, "rev-vdW-DF2": 0.28, "RPBE": 0.18, "ωB97M-V": 0.53}, "agreement": "The slab's 4 methods with dispersion span 0.25 eV, or 61% of r²SCAN+rVV10's value.", "zero_point_term_to_add_eV": {"r²SCAN+rVV10": -0.02}}, {"quantity": "largest rise", "definition": "Each method's own largest rise from one state to a later one, between the reactants and the products, among the states that it calculated. In r²SCAN+rVV10 it's from the path's start to the saddle.", "eV": {"r²SCAN+rVV10": 0.78, "CCSD(T) on a cluster": 1.02, "HSE06-D3(BJ)": 0.93, "rev-vdW-DF2": 0.7, "RPBE": 0.9, "ωB97M-V": 0.98}, "agreement": "The slab's 4 methods with dispersion span 0.28 eV, or 36% of r²SCAN+rVV10's value.", "zero_point_term_to_add_eV": {"r²SCAN+rVV10": 0.13}}, {"quantity": "adsorption energy", "definition": "The energy of the path's start less that of the reactants apart. It's negative where the gas binds, before it reacts. Only places near the reacting sites were searched.", "eV": {"r²SCAN+rVV10": -0.07, "CCSD(T) on a cluster": 0.01, "HSE06-D3(BJ)": -0.03, "rev-vdW-DF2": -0.06, "RPBE": 0.06, "ωB97M-V": 0.04}, "agreement": "The slab's 4 methods with dispersion disagree on the sign, and span 0.11 eV. RPBE, without dispersion, has the opposite sign to r²SCAN+rVV10.", "zero_point_term_to_add_eV": {"r²SCAN+rVV10": 0.02}}, {"quantity": "reaction energy", "definition": "The energy of the path's end less that of the reactants apart. It's negative where the step releases energy. The product is the minimum in which this path ends, and may not be the lowest.", "eV": {"r²SCAN+rVV10": 0.3, "CCSD(T) on a cluster": 0.41, "HSE06-D3(BJ)": 0.5, "rev-vdW-DF2": 0.36, "RPBE": 0.72, "ωB97M-V": 0.46}, "agreement": "The slab's 4 methods with dispersion agree on the sign, and span 0.20 eV, or 67% of r²SCAN+rVV10's value. RPBE, without dispersion, has the same sign as r²SCAN+rVV10.", "zero_point_term_to_add_eV": {"r²SCAN+rVV10": 0.17}}], "rate_constants": {"about": "log₁₀ of rates in s⁻¹ over one saddle at one site, by harmonic transition-state theory. Each takes its method's energies, and r²SCAN+rVV10's quantum vibrations of the atoms that the zero-point terms cover, with those under 50 cm⁻¹ raised to that. The spread is that of the methods with dispersion. It isn't the whole error, since tunnelling, other paths, anharmonic motion and the other atoms' entropy are left out. None is given where a barrier is too low for the theory, or from a molecule that the method binds by under 3kT. They haven't been checked against measurements, and aren't rates of growth or etching.", "tables": [{"of": "From the gas over the saddle. It's for a free site and an ideal gas at 1 Torr, and holds while adsorbed molecules mostly desorb again. None is given where they would mostly fill the site.", "rates": [{"celsius": 25, "log10_per_second": {"r²SCAN+rVV10": -9.3, "CCSD(T) on a cluster": -14.5, "HSE06-D3(BJ)": -12.4, "rev-vdW-DF2": -8.0, "RPBE": -12.5, "ωB97M-V": -13.9}, "spread_in_decades": 6.5}, {"celsius": 250, "log10_per_second": {"r²SCAN+rVV10": -3.3, "CCSD(T) on a cluster": -6.3, "HSE06-D3(BJ)": -5.1, "rev-vdW-DF2": -2.6, "RPBE": -5.2, "ωB97M-V": -5.9}, "spread_in_decades": 3.7}, {"celsius": 600, "log10_per_second": {"r²SCAN+rVV10": -0.2, "CCSD(T) on a cluster": -2.0, "HSE06-D3(BJ)": -1.3, "rev-vdW-DF2": 0.3, "RPBE": -1.3, "ωB97M-V": -1.8}, "spread_in_decades": 2.3}]}, {"of": "Backwards from the path's end over the saddle.", "rates": [{"celsius": 25, "log10_per_second": {"r²SCAN+rVV10": 5.8, "CCSD(T) on a cluster": 2.5, "HSE06-D3(BJ)": 6.0, "rev-vdW-DF2": 8.2, "RPBE": 9.7, "ωB97M-V": 3.9}, "spread_in_decades": 5.7}, {"celsius": 250, "log10_per_second": {"r²SCAN+rVV10": 8.7, "CCSD(T) on a cluster": 6.8, "HSE06-D3(BJ)": 8.8, "rev-vdW-DF2": 10.0, "RPBE": 10.9, "ωB97M-V": 7.6}, "spread_in_decades": 3.2}, {"celsius": 600, "log10_per_second": {"r²SCAN+rVV10": 10.2, "CCSD(T) on a cluster": 9.0, "HSE06-D3(BJ)": 10.2, "rev-vdW-DF2": 11.0, "RPBE": 11.5, "ωB97M-V": 9.5}, "spread_in_decades": 2.0}]}]}, "notes": ["A separate search over sites and conformers found no product of this equation alone that lies more than 0.05 eV below this path's."], "states": {"about": "All of these are r²SCAN+rVV10's, unless a key names another method. An atom's number is its place in the cell, and a bonded neighbour is any atom within about 1.3 times the sum of the covalent radii, which at a saddle can be a mere contact. Energies count from the surface before the step, with any arriving gas far away. An imaginary wavenumber is from DFT's curvature along a direction that the optimiser's model gave, so its size is a lower limit. Stiff vibrations are the harmonic ones above 1300 cm⁻¹, of the atoms around the reacting bonds alone. Atoms' moments are Hirshfeld's. A slab's gap and edges are those of the whole thin slab at its k-points, surface states and underside included, so they aren't the material's own. The dipole is the whole cell's, and is positive where its positive end is on top.", "in_order": [{"state": "the surface before the step", "is": "a minimum", "lengths_Å": {"Si81–C85": 1.83}, "stiff_vibrations_per_cm": [1387, 3026, 3076], "bonded_neighbours_Å": {"Si81": "F113 1.60, O78 1.62, O57 1.62, C85 1.83", "C85": "H112 1.10, H111 1.10, Si81 1.83, Si61 1.85"}, "bader_charges_e": {"Si81": 3.27, "C85": -1.54}, "gap_eV": {"r²SCAN+rVV10": 6.71, "HSE06-D3(BJ)": 7.76}, "band_edges_from_the_vacuum_eV": {"r²SCAN+rVV10": {"highest_filled": -8.19, "lowest_empty": -1.47}, "HSE06-D3(BJ)": {"highest_filled": -9.07, "lowest_empty": -1.31}}, "dipole_e_Å": 0.0, "angles_deg": {"Si81–C85–Si61": 122}}, {"state": "the arriving gas", "is": "an atom of H", "bonded_neighbours_Å": {"H114": "none"}, "bader_charges_e": {"H114": 0.0}, "moments_muB": {"molecule": 1.0, "H114": 1.0}}, {"state": "the path's start", "is": "a minimum", "energy_eV": -0.07, "lengths_Å": {"Si81–H114": 3.86, "Si81–C85": 1.83}, "stiff_vibrations_per_cm": [1381, 3010, 3063], "bonded_neighbours_Å": {"Si81": "F113 1.60, O78 1.62, O57 1.62, C85 1.83", "C85": "H111 1.10, H112 1.10, Si81 1.83, Si61 1.85", "H114": "none"}, "bader_charges_e": {"Si81": 3.27, "C85": -1.55, "H114": 0.01}, "moments_muB": {"cell": 1.0, "H114": 0.88}, "gap_eV": {"r²SCAN+rVV10": 5.1, "HSE06-D3(BJ)": 6.9}, "dipole_e_Å": 0.01}, {"state": "the saddle", "is": "a saddle", "energy_eV": 0.71, "lengths_Å": {"Si81–H114": 1.53, "Si81–C85": 2.22}, "angles_deg": {"C85–Si81–H114": 63}, "imaginary_wavenumber_per_cm": 203, "stiff_vibrations_per_cm": [1381, 1838, 3076, 3150], "bonded_neighbours_Å": {"Si81": "H114 1.53, O57 1.62, O78 1.64, F113 1.63, C85 2.22", "C85": "H111 1.09, H112 1.09, Si61 1.85, Si81 2.22", "H114": "Si81 1.53"}, "bader_charges_e": {"Si81": 3.15, "C85": -1.02, "H114": -0.48}, "moments_muB": {"cell": 1.0, "C85": 0.43, "H114": 0.22, "Si81": 0.13}, "gap_eV": {"r²SCAN+rVV10": 2.08, "HSE06-D3(BJ)": 2.9}, "dipole_e_Å": 0.03}, {"state": "the path's end", "is": "a minimum", "energy_eV": 0.3, "lengths_Å": {"Si81–H114": 1.45, "Si81–C85": 3.11}, "stiff_vibrations_per_cm": [1386, 2374, 3132, 3232], "bonded_neighbours_Å": {"Si81": "H114 1.45, F113 1.60, O57 1.61, O78 1.62", "C85": "H111 1.08, H112 1.08, Si61 1.82", "H114": "Si81 1.45"}, "bader_charges_e": {"Si81": 3.23, "C85": -0.86, "H114": -0.68}, "moments_muB": {"cell": 1.0, "C85": 0.68}, "gap_eV": {"r²SCAN+rVV10": 2.94, "HSE06-D3(BJ)": 3.76}, "dipole_e_Å": 0.09}]}, "structures": {"about": "Positions in Å of the reacting groups and the atoms that hold them, with the vacuum along +z. The minima and saddles are r²SCAN+rVV10's. The slab is periodic in its plane, so two bonded atoms may be printed a cell apart.", "the path's start": "O57 5.23 11.13 11.63; Si61 7.41 14.11 11.87; O78 3.65 13.10 12.39; Si81 4.95 12.23 12.79; C85 6.36 13.33 13.19; H111 5.95 14.13 13.81; H112 7.05 12.77 13.82; F113 4.52 11.43 14.11; H114 7.83 11.10 15.09", "the saddle": "O57 5.25 11.14 11.63; Si61 7.39 14.20 11.85; O78 3.75 13.10 12.41; Si81 4.88 12.03 12.93; C85 6.24 13.75 13.23; H111 5.40 14.43 13.40; H112 6.83 13.66 14.15; F113 3.93 11.16 13.93; H114 6.04 11.82 13.91", "the path's end": "O57 5.05 10.85 11.64; Si61 7.51 14.33 11.81; O78 3.60 12.85 12.47; Si81 4.57 11.64 12.96; C85 6.49 14.06 13.29; H111 5.48 14.42 13.39; H112 6.98 13.79 14.22; F113 3.70 10.70 13.90; H114 5.67 12.06 13.81"}, "run_times": ["relaxations with the learned potential PET-MAD and D3(BJ) (113 atoms): 44 s on 8 vCPUs (AMD EPYC).", "r²SCAN+rVV10 relaxation, with the learned potential PET-MAD choosing the steps, 6 runs (113 to 114 atoms): 39 to 244 s each on 16 vCPUs (AMD EPYC, Intel Xeon).", "r²SCAN+rVV10 single point, with a search for lower electronic states, 9 runs (113 to 114 atoms): 41 to 330 s each on 16 vCPUs (AMD EPYC, Intel Xeon, Intel Xeon 6975P-C).", "search for the step's paths with the learned potential PET-MAD and D3(BJ) (114 atoms): 3,336 s on 16 vCPUs (Intel Xeon).", "starts for a second search with the learned potential PET-MAD and D3(BJ) (114 atoms): 207 s on 8 vCPUs (Intel Xeon).", "searches for saddles and their ends with a learned potential, and not DFT (114 atoms): 19 s on one shared H100.", "single points on a second search's paths with the learned potential PET-MAD and D3(BJ) (114 atoms): 38 s on 4 vCPUs (Intel Xeon).", "r²SCAN+rVV10 relaxation of a molecule in the DFT code, with the learned potential PET-MAD choosing the steps (1 atoms): 28 s on 8 vCPUs (AMD EPYC).", "r²SCAN+rVV10 single point of a molecule in the DFT code, with a search for lower electronic states (1 atoms): 33 s on 8 vCPUs (AMD EPYC).", "r²SCAN+rVV10 search for saddles and their ends in the DFT code, with the learned potential PET-MAD choosing the steps (114 atoms): 772 s on 16 vCPUs (AMD EPYC).", "search for the lowest product with the learned potential PET-MAD and D3(BJ) (114 atoms): 531 s on 16 vCPUs (AMD EPYC).", "first guesses at the step's saddles with the learned potential PET-MAD and D3(BJ) (114 atoms): 550 s on 16 vCPUs (AMD EPYC).", "relaxations with a learned potential, and not DFT (114 atoms): 38 s on one shared H100.", "checks of the proposed structures with the learned potential PET-MAD and D3(BJ) (114 atoms): 31 s on 8 vCPUs (AMD EPYC).", "rev-vdW-DF2 single point of a molecule in the DFT code, with a search for lower electronic states (1 atoms): 14 s on 8 vCPUs (AMD EPYC).", "RPBE single point of a molecule in the DFT code, with a search for lower electronic states (1 atoms): 9 s on 8 vCPUs (AMD EPYC).", "HSE06-D3(BJ) single point of a molecule in the DFT code, with a search for lower electronic states (1 atoms): 10 s on 8 vCPUs (AMD EPYC).", "ωB97M-V single point of a molecule in the DFT code, with a search for lower electronic states (1 atoms): 30 s on 8 vCPUs (AMD EPYC).", "rev-vdW-DF2 single point, with a search for lower electronic states (113 atoms): 40 s on 16 vCPUs (AMD EPYC).", "RPBE single point, with a search for lower electronic states (113 atoms): 35 s on 16 vCPUs (Intel Xeon 6975P-C).", "HSE06-D3(BJ) single point, with a search for lower electronic states (113 atoms): 176 s on 16 vCPUs (AMD EPYC).", "ωB97M-V single point, with a search for lower electronic states (113 atoms): 559 s on 16 vCPUs (AMD EPYC).", "rev-vdW-DF2 single points on 3 structures in the DFT code, with a search for lower electronic states (114 atoms): 385 s on 16 vCPUs (Intel Xeon).", "RPBE single points on 3 structures in the DFT code, with a search for lower electronic states (114 atoms): 253 s on 16 vCPUs (Intel Xeon).", "HSE06-D3(BJ) single points on 3 structures in the DFT code, with a search for lower electronic states (114 atoms): 554 s on 16 vCPUs (AMD EPYC).", "ωB97M-V single points on 3 structures in the DFT code, with a search for lower electronic states (114 atoms): 1,474 s on 16 vCPUs (AMD EPYC).", "r²SCAN+rVV10 force constants by finite differences in the DFT code, 4 runs (113 to 114 atoms): 642 to 1,887 s each on 16 vCPUs (AMD EPYC, AMD EPYC 9755, Intel Xeon).", "r²SCAN+rVV10 force constants by finite differences in the DFT code (1 atoms): 32 s on 8 vCPUs (AMD EPYC).", "search for open lines to the bond with the learned potential PET-MAD and D3(BJ) (114 atoms): 832 s on 16 vCPUs (AMD EPYC).", "r²SCAN+rVV10 search for a direct attack in the DFT code, with the learned potential PET-MAD choosing the steps, 5 runs (114 atoms): 395 to 1,502 s each on 16 vCPUs (AMD EPYC, Intel Xeon).", "search for an intact product with the learned potential PET-MAD and D3(BJ) (114 atoms): 879 s on 16 vCPUs (AMD EPYC).", "single points of a molecule or a capped cluster in HSE06-D3(BJ), ωB97M-V, r²SCAN+rVV10, in a triple-zeta basis, in the DFT code, 5 runs (1 to 14 atoms): 4 to 36 s each on 8 vCPUs (AMD EPYC, Intel Xeon).", "CCSD(T) of a molecule or a capped cluster in a triple-zeta basis, with MP2 in a quadruple-zeta one, in the DFT code, 4 runs (13 to 14 atoms): 45 to 112 s each on 16 vCPUs (AMD EPYC, Intel Xeon).", "CCSD(T) of a molecule or a capped cluster in a triple-zeta basis, with MP2 in a quadruple-zeta one, in the DFT code (1 atoms): 3 s on 8 vCPUs (AMD EPYC)."]}